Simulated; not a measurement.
{"formula": "Cs3CeF6", "space_group": "Fm-3m", "property": "Bader charges", "method": {"name": "r²SCAN+U (U = 1 eV on Ce), with Bader's analysis of the density", "program": "our DFT code", "known_error": "In our tests on over 100 crystals, our DFT code's and VASP's mean charges of an element differed by 0.01 e in the median, and by about 0.3 e at most, in perchlorates, where our DFT code's match a calculation with all the electrons."}, "notes": ["A Bader charge is not an oxidation state: in a salt it's usually smaller, and in an alloy it also counts how the atoms share the space.", "Our own script averages the atoms' charges, and gives any maximum of the density on a bond between two like atoms of a non-metal or metalloid to those atoms.", "The remaining notes are on the crystal's structure and ground state.", "A real form can lie above another if it is made at high pressure or temperature. DFT can also misrank two forms, as r²SCAN puts rutile above anatase, and hcp Co above bcc.", "In our tests on UO₂, CeO₂ and CeF₃, the gap in r²SCAN+U was about 1 to 3 eV too narrow (against the measured gaps in Chen and Kaltsoyannis, J. Phys. Chem. C 126, 11426, 2022; Lukens et al., Chemical Science, 2023; and Itoh et al., Journal of Luminescence, 2009).", "r²SCAN+U can choose the wrong magnetic order, or give one to a crystal that really has none."], "caution": "The crystal's structure or ground state is in some doubt; see the notes after the results.", "values": {"mean_charges_e": {"Cs": 0.93, "Ce": 2.27, "F": -0.84}, "mean_basin_volumes_Å3": {"Cs": 39.8, "Ce": 18.1, "F": 20.3}}, "structure": {"cell": {"a": 10.177}, "sites": [["Cs", "4a", 0, 0, 0], ["Cs", "8c", 0.25, 0.25, 0.25], ["Ce", "4b", 0.5, 0.5, 0.5], ["F", "24e", 0.2755, 0, 0]], "relaxed_in": "r²SCAN+U (U = 1 eV on Ce)", "starting_structure": "a calculated one from the Materials Project"}, "ground_state": {"method": "r²SCAN+U", "program": "our DFT code", "energy_above_hull_meV_per_atom": 65, "magnetic_order": "ferromagnetic", "kind_of_order_is_decided_in_this_method": false}, "notes_on_the_results": {"notes": ["The remaining notes are on the crystal's structure and ground state.", "Another structure of this formula, one built by analogy with a form of Cs₃LaBr₆, in space group P2_1/c, lies 55 meV per atom below the crystal.", "The magnetic order is undecided, since the lowest states are too close to rank with confidence. The spins lie 7.2 Å or more apart and hardly couple, so they would be paramagnetic at all but the lowest temperatures."]}, "run_times": {"this_property": ["Our DFT code, r²SCAN+U single point with Bader charges (10 atoms, 6×6×6 k-mesh, spin-polarised): 49 s on 4 vCPUs (AMD EPYC)."]}}